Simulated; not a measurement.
{"series": "Ions by the loss of H from CHClIₙ, in the gas", "what_changes": "the number of I ligands, n", "about": "These values are gathered from the members' own records, and the series may have further members that aren't given here. A pair of members is compared in the methods that have both. The methods disagree on it if two put it in opposite orders, each by more than any stated margin, and it's otherwise too close to tell if one is within that margin. Signs are counted likewise. A percentage is null where the mean size is within the margin. Agreement between methods doesn't show that they're right.", "quantities": [{"quantity": "the threshold at 0 K of dissociative attachment, with the electron on what is lost, in eV", "methods_and_checks": ["A threshold is the least energy that an electron has to bring for the parts at rest, with no barrier or resonance calculated, and a negative one means that the step gives out energy. Single points in PySCF, in a triple-zeta basis with diffuse functions (quadruple zeta for CCSD(T)), on ωB97X-D3(BJ) structures, with a shared spin–orbit shift and, unless the value is vertical, zero-point energy. A member may never have been made. Each ion has the lowest form that any start reached. Other isomers weren't searched for, and may lie lower. Thresholds of attachment aren't checked against measurements."], "members": [{"member": "e⁻ + CHCl → CCl + H⁻", "note": "The methods disagree on the spin of CHCl: the triplet is lower in PBE0-D3(BJ), by up to 0.04 eV. The relaxed CHCl is taken as the singlet in every method. In the reference determinant of CCSD(T), CHCl is a mixture of spins (⟨S²⟩ is 0.42, against 0.00 for a pure singlet), which makes CCSD(T) less sure.", "ωB97M-V": 2.61, "PBE0-D3(BJ)": 2.63, "r²SCAN-D4": 2.67, "B2GP-PLYP-D3(BJ)": 2.74, "CCSD(T)": 2.57}, {"member": "e⁻ + CHClI → CClI + H⁻", "ωB97M-V": 3.03, "PBE0-D3(BJ)": 3.29, "r²SCAN-D4": 3.16, "B2GP-PLYP-D3(BJ)": 3.28, "CCSD(T)": 2.99}, {"member": "e⁻ + CHClI2 → CClI2 + H⁻", "ωB97M-V": 3.14, "PBE0-D3(BJ)": 3.12, "r²SCAN-D4": 2.96, "B2GP-PLYP-D3(BJ)": 3.3, "CCSD(T)": 3.16}], "agreement": {"margin": 0.05, "all methods": {"on_each_member's_sign": {"agree": 3, "disagree": 0}, "on_each_pair's_order": {"agree": 2, "disagree": 1}}, "PBE0-D3(BJ) against ωB97M-V": {"on_each_member's_sign": {"agree": 3, "disagree": 0}, "on_each_pair's_order": {"agree": 2, "disagree": 1}, "mean_difference": 0.0867, "mean_absolute_difference_as_percent_of_the_mean_size": 3.4, "mean_absolute_difference_in_changes_between_members_as_percent_of_their_mean_size": 52.8}, "r²SCAN-D4 against ωB97M-V": {"on_each_member's_sign": {"agree": 3, "disagree": 0}, "on_each_pair's_order": {"agree": 2, "disagree": 1}, "mean_difference": 0.00333, "mean_absolute_difference_as_percent_of_the_mean_size": 4.2, "mean_absolute_difference_in_changes_between_members_as_percent_of_their_mean_size": 58.5}, "B2GP-PLYP-D3(BJ) against ωB97M-V": {"on_each_member's_sign": {"agree": 3, "disagree": 0}, "on_each_pair's_order": {"agree": 2, "disagree": 0, "too_close_to_tell": 1}, "mean_difference": 0.18, "mean_absolute_difference_as_percent_of_the_mean_size": 6.2, "mean_absolute_difference_in_changes_between_members_as_percent_of_their_mean_size": 22.6}, "CCSD(T) against ωB97M-V": {"on_each_member's_sign": {"agree": 3, "disagree": 0}, "on_each_pair's_order": {"agree": 3, "disagree": 0}, "mean_difference": -0.02, "mean_absolute_difference_as_percent_of_the_mean_size": 1.1, "mean_absolute_difference_in_changes_between_members_as_percent_of_their_mean_size": 11.3}}}, {"quantity": "the threshold at 0 K of dissociative ionisation, in eV", "methods_and_checks": ["A threshold is the least energy that an electron has to bring for the parts at rest, with no barrier or resonance calculated, and a negative one means that the step gives out energy. Single points in PySCF, in a triple-zeta basis with diffuse functions (quadruple zeta for CCSD(T)), on ωB97X-D3(BJ) structures, with a shared spin–orbit shift and, unless the value is vertical, zero-point energy. A member may never have been made. Each ion has the lowest form that any start reached. Other isomers weren't searched for, and may lie lower. The check that follows covers only the members that are marked as within it. On 16 measured thresholds of dissociative ionisation (of halomethanes, three hydrides and three carbonyls), ωB97M-V is off by a mean of 0.25 eV (2.1%), which passes the limit of 3% that was set beforehand, as do its trends."], "members": [{"member": "e⁻ + CHCl → CCl⁺ + H + 2 e⁻", "note": "It's within the check. The methods disagree on the spin of CHCl: the triplet is lower in PBE0-D3(BJ), by up to 0.04 eV. The relaxed CHCl is taken as the singlet in every method. In the reference determinant of CCSD(T), CHCl is a mixture of spins (⟨S²⟩ is 0.42, against 0.00 for a pure singlet), which makes CCSD(T) less sure.", "ωB97M-V": 12.16, "PBE0-D3(BJ)": 12.29, "r²SCAN-D4": 12.45, "B2GP-PLYP-D3(BJ)": 12.14, "CCSD(T)": 12.08}, {"member": "e⁻ + CHClI → CClI⁺ + H + 2 e⁻", "ωB97M-V": 12.38, "PBE0-D3(BJ)": 12.29, "r²SCAN-D4": 12.21, "B2GP-PLYP-D3(BJ)": 12.22, "CCSD(T)": 12.32}, {"member": "e⁻ + CHClI2 → CClI2⁺ + H + 2 e⁻", "note": "It's within the check.", "ωB97M-V": 11.54, "PBE0-D3(BJ)": 11.34, "r²SCAN-D4": 11.23, "B2GP-PLYP-D3(BJ)": 11.33, "CCSD(T)": 11.5}], "agreement": {"margin": 0.05, "all methods": {"on_each_member's_sign": {"agree": 3, "disagree": 0}, "on_each_pair's_order": {"agree": 2, "disagree": 1}}, "PBE0-D3(BJ) against ωB97M-V": {"on_each_member's_sign": {"agree": 3, "disagree": 0}, "on_each_pair's_order": {"agree": 2, "disagree": 0, "too_close_to_tell": 1}, "mean_difference": -0.0533, "mean_absolute_difference_as_percent_of_the_mean_size": 1.2, "mean_absolute_difference_in_changes_between_members_as_percent_of_their_mean_size": 39.3}, "r²SCAN-D4 against ωB97M-V": {"on_each_member's_sign": {"agree": 3, "disagree": 0}, "on_each_pair's_order": {"agree": 2, "disagree": 1}, "mean_difference": -0.0633, "mean_absolute_difference_as_percent_of_the_mean_size": 2.1, "mean_absolute_difference_in_changes_between_members_as_percent_of_their_mean_size": 71.4}, "B2GP-PLYP-D3(BJ) against ωB97M-V": {"on_each_member's_sign": {"agree": 3, "disagree": 0}, "on_each_pair's_order": {"agree": 3, "disagree": 0}, "mean_difference": -0.13, "mean_absolute_difference_as_percent_of_the_mean_size": 1.1, "mean_absolute_difference_in_changes_between_members_as_percent_of_their_mean_size": 22.6}, "CCSD(T) against ωB97M-V": {"on_each_member's_sign": {"agree": 3, "disagree": 0}, "on_each_pair's_order": {"agree": 3, "disagree": 0}, "mean_difference": -0.06, "mean_absolute_difference_as_percent_of_the_mean_size": 0.5, "mean_absolute_difference_in_changes_between_members_as_percent_of_their_mean_size": 4.8}}}, {"quantity": "the threshold at 0 K of dissociative attachment, with the electron on what remains, in eV", "methods_and_checks": ["A threshold is the least energy that an electron has to bring for the parts at rest, with no barrier or resonance calculated, and a negative one means that the step gives out energy. Single points in PySCF, in a triple-zeta basis with diffuse functions (quadruple zeta for CCSD(T)), on ωB97X-D3(BJ) structures, with a shared spin–orbit shift and, unless the value is vertical, zero-point energy. A member may never have been made. Each ion has the lowest form that any start reached. Other isomers weren't searched for, and may lie lower. Thresholds of attachment aren't checked against measurements."], "members": [{"member": "e⁻ + CHCl → CCl⁻ + H", "note": "The methods disagree on the spin of CHCl: the triplet is lower in PBE0-D3(BJ), by up to 0.04 eV. The relaxed CHCl is taken as the singlet in every method. In the reference determinant of CCSD(T), CHCl is a mixture of spins (⟨S²⟩ is 0.42, against 0.00 for a pure singlet), which makes CCSD(T) less sure.", "ωB97M-V": 2.21, "PBE0-D3(BJ)": 1.95, "r²SCAN-D4": 1.99, "B2GP-PLYP-D3(BJ)": 2.07, "CCSD(T)": 2.13}, {"member": "e⁻ + CHClI → CClI⁻ + H", "ωB97M-V": 1.86, "PBE0-D3(BJ)": 1.82, "r²SCAN-D4": 1.72, "B2GP-PLYP-D3(BJ)": 1.82, "CCSD(T)": 1.78}, {"member": "e⁻ + CHClI2 → CClI2⁻ + H", "ωB97M-V": 1.63, "PBE0-D3(BJ)": 1.52, "r²SCAN-D4": 1.36, "B2GP-PLYP-D3(BJ)": 1.55, "CCSD(T)": 1.52}], "agreement": {"margin": 0.05, "all methods": {"on_each_member's_sign": {"agree": 3, "disagree": 0}, "on_each_pair's_order": {"agree": 3, "disagree": 0}}, "PBE0-D3(BJ) against ωB97M-V": {"on_each_member's_sign": {"agree": 3, "disagree": 0}, "on_each_pair's_order": {"agree": 3, "disagree": 0}, "mean_difference": -0.137, "mean_absolute_difference_as_percent_of_the_mean_size": 7.2, "mean_absolute_difference_in_changes_between_members_as_percent_of_their_mean_size": 37.9}, "r²SCAN-D4 against ωB97M-V": {"on_each_member's_sign": {"agree": 3, "disagree": 0}, "on_each_pair's_order": {"agree": 3, "disagree": 0}, "mean_difference": -0.21, "mean_absolute_difference_as_percent_of_the_mean_size": 11.1, "mean_absolute_difference_in_changes_between_members_as_percent_of_their_mean_size": 22.4}, "B2GP-PLYP-D3(BJ) against ωB97M-V": {"on_each_member's_sign": {"agree": 3, "disagree": 0}, "on_each_pair's_order": {"agree": 3, "disagree": 0}, "mean_difference": -0.0867, "mean_absolute_difference_as_percent_of_the_mean_size": 4.6, "mean_absolute_difference_in_changes_between_members_as_percent_of_their_mean_size": 17.2}, "CCSD(T) against ωB97M-V": {"on_each_member's_sign": {"agree": 3, "disagree": 0}, "on_each_pair's_order": {"agree": 3, "disagree": 0}, "mean_difference": -0.09, "mean_absolute_difference_as_percent_of_the_mean_size": 4.7, "mean_absolute_difference_in_changes_between_members_as_percent_of_their_mean_size": 5.2}}}]}